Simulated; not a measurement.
{"formula": "Hf2Pd2GaSb", "space_group": "I-42d", "property": "band gap", "method": {"name": "HSE06, without phonons or spin–orbit coupling, but for the values that name the coupling", "program": "dft", "known_error": "In our tests on nine compounds of Pd, Pt or Ir without moments, none an oxide, fluoride or chloride, HSE06 missed the measured gap by 0.3 eV on average, either way."}, "notes": ["The change that spin–orbit coupling makes to the gap is from HSE06 made self-consistent with it."], "structure": {"cell": {"a": 6.235, "c": 12.431}, "sites": [["Hf", "8c", 0, 0, 0.2435], ["Pd", "8d", 0.2469, 0.25, 0.125], ["Ga", "4a", 0, 0, 0], ["Sb", "4b", 0, 0, 0.5]], "relaxed_in": "r²SCAN", "starting_structure": "a calculated one from the Open Quantum Materials Database"}, "values": {"band_gap_eV": 0.63, "gap_type": "direct", "valence_top_at": "Γ", "conduction_bottom_at": "Γ", "least_direct_gap_eV": 0.63, "band_gap_with_spin_orbit_eV": 0.63, "least_direct_gap_with_spin_orbit_eV": 0.63}, "ground_state": {"method": "r²SCAN", "program": "dft", "energy_above_hull_meV_per_atom": 0, "band_gap_eV": 0.53, "band_gap_with_spin_orbit_eV": 0.53, "magnetic_order": "none"}, "run_times": {"this_property": ["HSE06 single point with band energies (12 atoms, 75 k-points, bands at 4 k-points): 1.9 min on 16 vCPUs (AMD EPYC).", "HSE06 single point (12 atoms, 16 k-points): 16 s on 16 vCPUs (AMD EPYC).", "HSE06+SOC single point (12 atoms, 16 k-points): 1.9 min on 16 vCPUs (AMD EPYC).", "Together these used 65 vCPU-minutes."]}}